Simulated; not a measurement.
{"formula": "RhO(OH)", "space_group": "Pmn2_1", "property": "refractive index and optical absorption", "method": {"name": "r²SCAN by independent particles, moved to HSE06's gap, without excitons, local fields, phonons or spin–orbit coupling", "program": "dft", "known_error": "In our tests on 54 crystals with direct gaps over 1.2 eV, it missed the refractive index measured below the gap by 3% on average, while Abbe numbers were about a quarter too high, and absorption near the edge was often only half the measured."}, "notes": ["If this gap lies between the filled and the empty d levels of Rh, excitations within that shell can absorb light far below it.", "The onsets share the error of HSE06's gap. In our tests on 13 compounds of Ru, Rh or Os without moments, to which it gave under 2.3 eV, HSE06's gap was always wider than the measured one, by 0.35 eV on average.", "Coordinates of k are in the reciprocal axes of the conventional cell.", "The remaining notes are on the crystal's structure and ground state.", "In our tests on compounds of Rh, Ir, Pd, Pt or Au with oxygen or a halogen, the gap in r²SCAN was typically 30 to 50% narrower than HSE06's, which may itself be too wide."], "values": {"refractive_index_at_long_wavelengths": 2.65, "electronic_permittivity": 7.03, "refractive_index_at_589_nm": 2.85, "refractive_index_at_589_nm_by_polarisation": {"along a": 2.77, "along b": 2.94, "along c": 2.84}, "birefringence_at_long_wavelengths": 0.12, "birefringence_at_589_nm": 0.172, "abbe_number": 9.8, "onset_of_direct_absorption_at_1_per_μm_eV": 3.2, "onset_above_band_gap_eV": 0.43, "onset_of_direct_absorption_at_10_per_μm_eV": 3.3, "direct_absorption_at_589_nm_per_μm": 0, "efficiency_of_an_ideal_solar_cell_0.5_μm_thick_by_direct_absorption_percent": 2.3}, "structure": {"cell": {"a": 3.095, "b": 4.938, "c": 4.323}, "sites": [["Rh", "2a", 0, 0.2416, 0], ["O", "2a", 0, 0.6102, 0.2333], ["O", "2a", 0, 0.8894, 0.7632], ["H", "2a", 0, 0.7312, 0.0327]], "relaxed_in": "r²SCAN", "starting_structure": "a calculated one from the Alexandria database"}, "ground_state": {"method": "r²SCAN", "program": "dft", "energy_above_hull_meV_per_atom": 0, "magnetic_order": "none"}, "notes_on_the_results": {"notes": ["Every transition is moved up by 1.54 eV, which makes the least direct gap 3.20 eV, as in HSE06. The band gap in HSE06 is 2.77 eV, and without phonons nothing is absorbed between the two.", "The transition across r²SCAN's least direct gap, at a point near k = (0.44, 0.33, 0.1), is weak: its Kane energy 2|p|²/m is 0.05 eV, as a mean over polarisations (0.10 along a, 0.02 along b and 0.02 along c). No transition at that point up to 3.0 eV higher has a mean Kane energy of 1 eV. But absorption is strong just above that gap, so the transition across the least direct gap doesn't describe the edge.", "The polarisations' onsets lie close together: their spread, from where one reaches 1 per μm to where all do, is 0.02 eV.", "Up to 10 eV, the mean ε₂, smoothed by 0.1 eV, has peaks of 9.1 at 4.1 eV and 10 at 7.8 eV.", "Sunlight (AM1.5G) offers 3.3 mA/cm² above the band gap of 2.77 eV, of which a film 500 nm thick on a mirror, with no reflection at its front, absorbs 1.0 by direct transitions. With only the radiative loss of a perfect absorber with that gap, a film's efficiency would be 2.3%. With so indirect a gap a real film also absorbs with a phonon's help, as silicon does, and could be far more efficient."]}, "run_times": {"this_property": ["HSE06 single point with band energies (8 atoms, 250 k-points, bands at 12 k-points): 21 s on 16 vCPUs (AMD EPYC).", "r²SCAN single point with independent-particle optics (8 atoms, 240 k-points, 120-point k-mesh for the optics, 59 bands, k·p interpolation between the k-points): 17 s on 4 vCPUs (AMD EPYC).", "r²SCAN single point with independent-particle optics (8 atoms, 240 k-points, 1 k-point for the optics, 21 empty bands): 10 s on 4 vCPUs (AMD EPYC).", "Together these used 7.4 vCPU-minutes."]}}